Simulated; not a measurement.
{"formula": "NbVO5", "space_group": "P4/nmm", "property": "lattice thermal conductivity", "of": {"temperature_K": 300}, "method": {"name": "harmonic phonons by finite displacements in r²SCAN", "program": "Our DFT code for the forces and phonopy 4.13 for the interpolation, with our own scripts for the force constants and sums", "known_error": "In our tests of r²SCAN, 11 of 136 crystals with a measured structure had an imaginary mode, and in 7 crystals whose lowest mode was at 20i to 73i cm⁻¹, VASP's lay within 9 cm⁻¹ of it."}, "notes": ["The remaining notes are on the crystal's structure and ground state.", "In our tests on thirteen oxides of pentavalent V, the gap in r²SCAN was from 13% narrower than the measured one to 30% wider, and more often wider."], "caution": "Some of these results are doubtful; see the notes after them.", "structure": {"origin_choice": 2, "cell": {"a": 6.763, "c": 4.1}, "sites": [["Nb", "2c", 0.25, 0.25, 0.3038], ["V", "2a", 0.75, 0.25, 0], ["O", "2c", 0.25, 0.25, 0.7348], ["O", "8i", 0.25, 0.5416, 0.2336]], "relaxed_in": "r²SCAN", "starting_structure": "a calculated one from the Materials Project"}, "values": {"conductivity_W_per_m_K": null}, "ground_state": {"method": "r²SCAN", "program": "our DFT code", "energy_above_hull_meV_per_atom": 8, "magnetic_order": "none"}, "notes_on_the_results": {"notes": ["No conductivity was calculated, since the Boltzmann equation needs every phonon to be real.", "There are imaginary modes at 1 of the 7 wavevectors that were calculated. The lowest calculated mode is 45i cm⁻¹ at Γ. It has 100% of its kinetic energy on O, and moves the atoms mostly perpendicular to c. O moves furthest. So the crystal would distort at 0 K, unless zero-point motion prevents it. Heat can make such a structure stable, which harmonic phonons can't show.", "The remaining notes are on the crystal's structure and ground state.", "The crystal lies 8 meV per atom above another structure of this formula, one from the Materials Project in space group P2_1/c."]}, "run_times": {"this_property": ["Our DFT code, r²SCAN single point (14 atoms, 128 k-points): 11 s on 4 vCPUs (AMD EPYC).", "Our DFT code, r²SCAN single point, 47 runs: from 9 s (14 atoms, 128 k-points) to 54 s (56 atoms, 32 k-points) on 16 vCPUs (AMD EPYC), summing to 19 min.", "Our DFT code, r²SCAN DFPT permittivity and Born charges with their ground state (14 atoms, 72 k-points, further k-points of its own for the field's response): 32 s on 4 vCPUs (Intel Xeon 6975P-C).", "phonopy, phonon spectrum and thermal properties from given force constants (14 atoms): 3 s on 4 vCPUs (Intel Xeon).", "phonopy, phonon density of states from given force constants (14 atoms): 2 s on 4 vCPUs (Intel Xeon).", "Together these used 5.2 vCPU-hours."]}}